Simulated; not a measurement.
{"material": "amorphous Hf₇₄Ta₁₈Ge₈ oxide", "family": "optical oxide films and glasses", "design": {"base": "Hf", "second": "Ta", "second_percent": 18, "third": "Ge", "third_percent": 8, "fourth": null, "fourth_percent": 0}, "nominal_atomic_percent": {"Ge": 2.59, "Hf": 23.95, "O": 67.64, "Ta": 5.83}, "method": "The learned potential PET-MAD-S 1.6 cooled 6 melts of about 101 atoms (starting temperature 4000 to 4500 K) at 89 to 98 K/ps, with its pressure corrected to DFT's, to 45% of their starting temperature, and then to 300 K in a few ps. r²SCAN+rVV10 then relaxed each glass's atoms and volume at 0 K. Springs kept the hot anions from pairing. So fast a quench leaves more disorder than a real glass has, and the composition may really crystallise or unmix. VASP then calculated the cells in r²SCAN+rVV10 at one k-point, without spin. A learned potential proposes how the ions follow a strain or a field, and directions in which it slides are pinned. That can leave one cell's modulus a fifth too high. The moduli are Voigt's averages, an upper bound. Neighbours are counted within 1.32 times the cation's usual distance to its three nearest anions, and their means are over the cations. The mean bond length averages each kind of bond's median. The formation energy is from the elements' crystals and molecules, with no correction. The electrons' responses are plain r²SCAN's. The spectrum is of independent electrons on a finer mesh, with the empty bands raised by HSE06's shift. Tauc's line is fitted where α is 30,000 to 200,000 per cm, and no gap is given where it ends well below the cells' lowest transitions. The index is at 633 nm, from ε∞ in a finite field, with that spectrum's dispersion.", "check_against_measurements": {"summary": "Against measurements on dense films and bulk glasses of oxides and oxynitrides, this method's mean error, and its root-mean-square error in a change, were: density 1% low and 5% (45 cases); Young's modulus 18% low and 21% (29 cases); index 1% high and 3% (34 cases); dielectric constant κ 3% low and 37% (76 cases); Tauc gap 13% low and 23% (31 cases, and 1 with no value). Over amorphous materials of all sorts, they were 1% high and 2% for 50 bond lengths, and 1% high and 13% for 53 coordination numbers. No formation energy or thermal conductivity was compared.", "properties": {"density": {"bar": "met", "least_change_taken_as_resolved": "12%"}, "Young's modulus": {"bar": "missed, with an error in a change of 21% (23% among films), against a bar of 11% and 64% for predicting no change", "least_change_taken_as_resolved": "26%"}, "refractive index": {"bar": "missed, with an error in a change of 4.1% among films, against a bar of 3.5% and 19% for predicting no change", "least_change_taken_as_resolved": "7%"}, "dielectric constant κ": {"bar": "missed, with an error in a change of 37% (45% among films), against a bar of 15% and 90% for predicting no change", "least_change_taken_as_resolved": "57%"}, "Tauc gap": {"bar": "missed, with an error in a change of 23%, against a bar of 9% and 39% for predicting no change", "least_change_taken_as_resolved": "26%"}, "mean bond length": {"bar": "missed, with an error in a change of 2.7% among films, against a bar of 2% and 22% for predicting no change", "least_change_taken_as_resolved": "4%"}, "mean coordination number": {"bar": "missed, with an error in a change of 13% (15% among films), against a bar of 10% and 69% for predicting no change", "least_change_taken_as_resolved": "17%"}}}, "density_g_per_cm3": {"mean": 8.669, "standard_error": 0.086, "cells": 6}, "youngs_modulus_gpa": {"mean": 131.597, "standard_error": 5.208, "cells": 6}, "refractive_index": {"mean": 2.069, "standard_error": 0.012, "cells": 4}, "static_dielectric_constant": {"mean": 18.074, "standard_error": 0.501, "cells": 4}, "tauc_gap_ev": {"mean": 5.145, "standard_error": 0.063, "cells": 4}, "mean_coordination": {"mean": 6.148, "standard_error": 0.052, "cells": 6}, "mean_bond_length_angstrom": {"mean": 2.066, "standard_error": 0.003, "cells": 6}, "formation_energy_ev_per_atom": {"mean": -3.434, "standard_error": 0.012, "cells": 6}, "neighbours": {"Ge": {"O": {"number": 4.4, "median_distance_angstrom": 1.783}}, "Hf": {"O": {"number": 6.441, "median_distance_angstrom": 2.108}}, "O": {"Ge": {"number": 0.161, "median_distance_angstrom": 1.783}, "Hf": {"number": 2.278, "median_distance_angstrom": 2.108}, "Ta": {"number": 0.5, "median_distance_angstrom": 1.962}}, "Ta": {"O": {"number": 5.694, "median_distance_angstrom": 1.962}}}, "spectrum": {"note": "Near and below the gap it includes the defect states that so fast a quench leaves.", "photon_energy_ev": [4.1, 4.6, 5.1, 5.6, 6.1, 6.6, 7.1, 7.6, 8.1], "epsilon_2": [0.0, 0.0, 0.006, 0.324, 1.19, 2.502, 3.83, 4.611, 5.023]}, "notes_on_the_results": {"remarks": ["HSE06's highest filled and lowest empty levels at Γ, which may be a defect's, lie 5.09, 5.30, 5.17, 5.22 eV apart in the cells. It puts the six levels on each side of the gap 1.11 eV further apart, on average, than r²SCAN does.", "Tauc's line is fitted to the cells' mean r²SCAN spectrum of independent electrons, raised by that much, where α is 30,000 to 200,000 cm⁻¹. α first reaches 10,000 cm⁻¹ at 5.40 eV and 100,000 cm⁻¹ at 6.00 eV.", "The cells' own indices are 2.072, 2.086, 2.032, 2.085, and those cells' mean density is 8.695 g/cm³."]}, "run_times": ["melt and quench on the learned potential PET-MAD-S 1.6 (with VASP's single points, to correct its pressure), 6 runs (99 to 102 atoms): 7,184 to 9,713 s each on 4 vCPUs (AMD EPYC).", "r²SCAN+rVV10 relaxation in VASP, 6 runs (99 to 102 atoms): 444 to 2,945 s each on 16 vCPUs (AMD EPYC, Intel Xeon).", "r²SCAN response to a field in VASP, 4 runs (99 to 102 atoms): 1,216 to 2,168 s each on 16 vCPUs (AMD EPYC).", "r²SCAN+rVV10 force constants in VASP, 4 runs (99 to 102 atoms): 700 to 3,283 s each on 16 vCPUs (AMD EPYC).", "r²SCAN+rVV10 elastic constants in VASP, 6 runs (99 to 102 atoms): 1,447 to 2,281 s each on 16 vCPUs (AMD EPYC).", "HSE06 levels in VASP, 4 runs (99 to 102 atoms): 168 to 355 s each on 16 vCPUs (AMD EPYC, Intel Xeon).", "r²SCAN optical spectrum in VASP, 4 runs (99 to 102 atoms): 541 to 974 s each on 16 vCPUs (AMD EPYC)."]}